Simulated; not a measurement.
{"compound": "Ga2(tBu)4(CH5N2)2", "formula": "C18H46Ga2N4", "g_per_mol": 458.0, "ligands_with_charges_guessed_from_their_bond_lengths": {"tBu": "C[C-](C)C, bound by 1 C", "CH5N2": "CN[NH-], bound by 1 N to 2 metal atoms"}, "crystal": "The start is a measured structure (at 293 K, Werner Uhl et al., 2009, doi:10.1021/ic8016134; COD 4301210). As it's used here, it's in P2_1/c and is made of molecules, with 4 C18H46Ga2N4 in a primitive cell.", "method": "Plane-wave PAW DFT in VASP 6.6.1, at 520 eV, without spin–orbit coupling. rev-vdW-DF2 relaxed the crystal, with its cell and in its starting symmetry unless a mode at Γ proved clearly unstable, and the free molecule. r²SCAN-D4, r²SCAN+rVV10 and, in all but the dearest crystals, PBE0-D4 are single points on those structures. The compound is taken to stay this crystal and to evaporate whole: melting, other crystal forms, the loss of a ligand and decomposition weren't calculated, so a value doesn't show that it can be sublimed. Each molecule is in a cube that keeps it over 9 Å from its images, with a dipole correction. The crystal's k-mesh is 2×2×1 for its energies, in a primitive cell of 11.2×12.3×17.1 Å, and repeats over at least 10.5 Å for its relaxation. PBE0's exact exchange is cut off at 7 Å in both phases. No other size of molecule was tried in the vapour. Its vibrations weren't calculated, so it has no vapour pressure, and the crystal's stability is untested.", "known_errors": ["In a check against measurements, rev-vdW-DF2 met our marks for enthalpies and temperatures, but missed our mark for changes between like compounds. They're mostly halides, carbonyls, cyclopentadienyls and β-diketonates, with no amide or alkoxide. Some vibrations, single points and gases' shapes were redone after its first scores.", "On 69 measured crystals the enthalpy's mean error was 13% in rev-vdW-DF2, 13% in r²SCAN-D4, 19% in r²SCAN+rVV10 and 11% in PBE0-D4, with biases of +8%, +3%, +17% and +3%. Part of that is the measurements', as two of one compound differ by 13% on average, in the 39 that have several. In rev-vdW-DF2 the change between 92 like pairs was off by 14 kJ/mol (81% of its mean size), with the right sign in 40 of the 53 changes of 10 kJ/mol or more.", "On 29, the kelvins at which a measured pressure is reached were off by 8%, 12%, 8% and 12%, in that order of methods, and the pressures by a mean 1.0, 1.6, 1.0 and 1.7 powers of ten. For the 16 metal-organics, hypothetical packings included, log10 of the calculated pressure over the measured one averaged +1.2, +1.9, +0.1 and +2.4, and 9 M(acac)3's entropies of sublimation were 12 to 20% too high, which r²SCAN+rVV10's high enthalpies offset.", "Hypothetical packings were off by 24% in 25 enthalpies and 15% in 6 temperatures, in rev-vdW-DF2. The worst temperature, ZrBr4's, was off by -44%.", "A second DFT program, our DFT code, repeated 44 early crystals' static energies on the same structures. It differed by a mean 1.5% in r²SCAN+rVV10, but was always lower in rev-vdW-DF2: by 4 to 7% for compounds with carbon, and by up to 18% for halides.", "In small crystals, 680 eV (six tested) or finer grids (five) moved the static energies by 0.6% at most. Another 3 Å on the least vacuum and the mesh's least repeat (eleven) moved them by up to 0.3%, or 2% in SbI3. A larger cell for the vibrations moved six crystals' entropies by up to 1.6%, and their lowest optical modes by up to 7%, but in 39 whose first cell had forces of over 0.04 eV/Å it moved the entropy by up to 6%, and in 17 of those a low mode by 10 to 58%. ", "For a random 30 early molecules of over 35 atoms, a longer search of the gas's shapes, from another seed, gained at most 0.6 kJ/mol (0.3% of the static energy). "], "spin": {"net_unpaired_electrons": "0", "about": "No other spin of the crystal's own molecule was calculated. The monomer's spin was chosen separately."}, "sublimation": [{"change": "Ga2(tBu)4(CH5N2)2, crystal → Ga2(tBu)4(CH5N2)2, gas", "static_energy_kJ_per_mol": {"rev-vdW-DF2": 142.1, "r²SCAN-D4": 129.4, "r²SCAN+rVV10": 148.9, "PBE0-D4": 118.0, "range": "30.9 kJ/mol, 23% of their mean size"}, "enthalpy_at_298_K_kJ_per_mol_guessed_as_2RT_less": {"rev-vdW-DF2": 137.2, "r²SCAN-D4": 124.5, "r²SCAN+rVV10": 144.0, "PBE0-D4": 113.0, "range": "31.0 kJ/mol, 24% of their mean size"}}, {"change": "1/2 Ga2(tBu)4(CH5N2)2, crystal → GaC9H23N2 (the monomer), gas", "static_energy_kJ_per_mol": {"rev-vdW-DF2": 149.5, "r²SCAN-D4": 151.7, "r²SCAN+rVV10": 163.9, "PBE0-D4": 145.5, "range": "18.4 kJ/mol, 12% of their mean size"}, "enthalpy_at_298_K_kJ_per_mol_guessed_as_2RT_less": {"rev-vdW-DF2": 144.5, "r²SCAN-D4": 146.8, "r²SCAN+rVV10": 159.0, "PBE0-D4": 140.6, "range": "18.4 kJ/mol, 12% of their mean size"}}], "parts_of_the_first_static_energy_kJ_per_mol": {"parting_the_rigid_molecules_in_rev-vdW-DF2": 145.8, "their_relaxing_in_the_gas_in_rev-vdW-DF2": -3.6, "the_D4_term_of_r²SCAN-D4": 86.9, "the_D4_term_of_PBE0-D4": 133.4}, "in_rev-vdW-DF2": {"mean_bonds_Å": {"measured": {"Ga–C": 2.02, "Ga–N": 2.045}, "relaxed_crystal": {"Ga–C": 2.033, "Ga–N": 2.061}, "gas": {"Ga–C": 2.035, "Ga–N": 2.064}}, "crystal": {"density_g_per_cm3": 1.318, "short_contacts_between_molecules_Å": {"H···H": 2.04, "C···H": 2.83, "N···H": 2.77}, "space_group": "P2_1/c", "hall_symbol": "-P 2ybc", "cell_Å_and_degrees": [11.235, 12.313, 17.122, 90.0, 103.016, 90.0], "fractional_sites": "Ga 0.4281 0.5320 0.5619; Ga 0.0518 0.4755 0.9260; N 0.4646 0.2965 0.5279; N 0.5262 0.4005 0.5379; N 0.1385 0.3499 0.0787; N 0.0293 0.3966 0.0282; C 0.4492 0.2556 0.6047; C 0.1932 0.6299 0.5027; C 0.2070 0.5149 0.6239; C 0.1823 0.4286 0.4897; C 0.6588 0.6090 0.6632; C 0.4751 0.7156 0.6735; C 0.5112 0.5305 0.7361; C 0.2429 0.5225 0.5426; C 0.5234 0.6009 0.6642; C 0.1075 0.2839 0.1420; C 0.3057 0.5517 0.0032; C 0.2221 0.6060 0.8617; C 0.2898 0.4149 0.8947; C 0.9757 0.4374 0.7511; C 0.9957 0.2740 0.8394; C 0.8151 0.3952 0.8251; C 0.2272 0.5137 0.9229; C 0.9526 0.3928 0.8300; H 0.5179 0.2427 0.5049; H 0.5358 0.2530 0.6513; H 0.4109 0.1729 0.5967; H 0.3847 0.3084 0.6272; H 0.2311 0.7009 0.5394; H 0.2129 0.6400 0.4427; H 0.0924 0.6331 0.4943; H 0.2401 0.5847 0.6631; H 0.2422 0.4405 0.6571; H 0.1061 0.5133 0.6148; H 0.0841 0.4241 0.4909; H 0.1870 0.4390 0.4267; H 0.2246 0.3495 0.5095; H 0.6733 0.6587 0.6127; H 0.7005 0.5284 0.6597; H 0.7102 0.6467 0.7196; H 0.3797 0.7156 0.6801; H 0.4801 0.7690 0.6225; H 0.5311 0.7555 0.7275; H 0.5701 0.5631 0.7920; H 0.5416 0.4461 0.7305; H 0.4171 0.5276 0.7449; H 0.6040 0.3939 0.5838; H 0.1777 0.3006 0.0430; H 0.0380 0.2204 0.1192; H 0.0718 0.3366 0.1835; H 0.1908 0.2438 0.1760; H 0.4014 0.5650 0.9974; H 0.3080 0.4928 0.0519; H 0.2729 0.6295 0.0223; H 0.3161 0.6277 0.8568; H 0.1799 0.6803 0.8795; H 0.1711 0.5834 0.8011; H 0.2420 0.3858 0.8350; H 0.2979 0.3454 0.9364; H 0.3840 0.4369 0.8904; H 0.9230 0.3890 0.7001; H 0.9458 0.5226 0.7401; H 0.0725 0.4328 0.7481; H 0.9801 0.2366 0.8949; H 0.9435 0.2247 0.7889; H 0.0935 0.2646 0.8397; H 0.7783 0.4783 0.8221; H 0.7913 0.3546 0.8767; H 0.7663 0.3508 0.7706; H 0.9650 0.3354 0.0115"}, "gas": {"Ga2(tBu)4(CH5N2)2": {"search": "The learned potential OrbMol-v2 relaxed 40 shaken starts, with any groups turned, and no other isomer tried. DFT relaxed the shape that it has in the crystal's start, and the potential's lowest. They ended within 0.3 kJ/mol.", "ligand_atoms_at_bonding_distance": "Ga has 2 C and 2 N (×2)", "dipole_D": 0.0, "structure_Å": "Ga -1.167 0.996 -0.008; Ga 1.167 -0.996 0.008; N -1.450 -1.707 -1.311; N 1.450 1.707 1.311; N -0.899 -1.036 -0.154; N 0.899 1.036 0.154; C -2.903 -1.783 -1.234; C 2.903 1.783 1.234; C -0.885 3.370 -1.608; C -3.204 2.461 -1.529; C -1.514 1.399 -3.000; C -1.442 0.603 2.917; C -2.027 2.872 2.086; C -3.557 0.935 1.663; C 0.885 -3.370 1.608; C 3.204 -2.461 1.529; C 1.514 -1.399 3.000; C 1.442 -0.603 -2.917; C 2.027 -2.872 -2.086; C 3.557 -0.935 -1.663; C -1.720 2.080 -1.644; C -2.087 1.372 1.764; C 1.720 -2.080 1.644; C 2.087 -1.372 -1.764; H -1.064 -2.658 -1.340; H 1.064 2.658 1.340; H -3.274 -2.240 -0.290; H -3.274 -2.376 -2.083; H -3.326 -0.768 -1.310; H 3.274 2.240 0.290; H 3.274 2.376 2.083; H 3.326 0.768 1.310; H -1.009 3.928 -0.665; H 0.193 3.172 -1.746; H -1.192 4.047 -2.431; H -3.431 3.019 -0.608; H -3.865 1.580 -1.561; H -3.488 3.109 -2.383; H -1.905 2.052 -3.807; H -0.453 1.217 -3.216; H -2.035 0.431 -3.071; H -0.379 0.858 3.040; H -1.520 -0.489 2.775; H -1.964 0.833 3.869; H -2.486 3.496 1.303; H -0.990 3.222 2.232; H -2.569 3.081 3.031; H -4.069 1.112 2.631; H -3.651 -0.143 1.445; H -4.117 1.484 0.892; H 1.009 -3.928 0.665; H -0.193 -3.172 1.746; H 1.192 -4.047 2.431; H 3.431 -3.019 0.608; H 3.865 -1.580 1.561; H 3.488 -3.109 2.383; H 1.905 -2.052 3.807; H 0.453 -1.217 3.216; H 2.035 -0.431 3.071; H 0.379 -0.858 -3.040; H 1.520 0.489 -2.775; H 1.964 -0.833 -3.869; H 2.486 -3.496 -1.303; H 0.990 -3.222 -2.232; H 2.569 -3.081 -3.031; H 4.069 -1.112 -2.631; H 3.651 0.143 -1.445; H 4.117 -1.484 -0.892; H -1.293 -1.469 0.702; H 1.293 1.469 -0.702"}, "GaC9H23N2 (the monomer)": {"search": "The learned potential OrbMol-v2 relaxed 40 shaken starts, with its groups turned and its ligands swung about the metal. DFT relaxed the shape that it has in the crystal's start, and the potential's lowest. They ended within 0.3 kJ/mol. The potential then pulled loose donor atoms onto the metal, and searched again if that helped. DFT relaxed the result, which gained under 0.3 kJ/mol, if anything.", "net_unpaired_electrons": 0, "ligand_atoms_at_bonding_distance": "Ga has 2 C and 1 N", "dipole_D": 1.33, "structure_Å": "Ga 0.037 0.074 0.139; N -1.559 0.914 -0.258; N -2.532 0.362 -1.133; C -2.768 1.209 -2.296; C 2.582 1.349 0.723; C 1.383 0.357 2.686; C 0.570 2.498 1.674; C 0.139 -1.633 -2.190; C 1.657 -2.321 -0.316; C -0.820 -2.661 -0.117; C 1.209 1.138 1.376; C 0.281 -1.743 -0.666; H -1.773 1.876 0.034; H -3.410 0.231 -0.618; H -3.018 2.260 -2.032; H -3.597 0.788 -2.885; H -1.862 1.224 -2.921; H 3.092 0.396 0.511; H 2.510 1.913 -0.221; H 3.240 1.929 1.402; H 1.854 -0.627 2.524; H 0.423 0.192 3.202; H 2.036 0.922 3.382; H 1.217 3.082 2.360; H 0.436 3.100 0.760; H -0.413 2.394 2.162; H 0.914 -0.985 -2.634; H -0.849 -1.238 -2.472; H 0.249 -2.635 -2.650; H 1.802 -2.425 0.772; H 2.480 -1.702 -0.709; H 1.766 -3.331 -0.760; H -1.823 -2.281 -0.366; H -0.755 -2.781 0.977; H -0.721 -3.672 -0.563"}}}, "run_times": ["r²SCAN single point on a molecule, to choose its spin, in VASP (70 atoms): 33 s on 32 vCPUs (AMD EPYC).", "rev-vdW-DF2 relaxation of a crystal and its cell in VASP (280 atoms): 829 s on 32 vCPUs (AMD EPYC).", "single points on a crystal, up to r²SCAN+rVV10, in VASP (280 atoms): 942 s on 32 vCPUs (AMD EPYC).", "single points on a crystal, up to PBE0, in VASP (280 atoms): 6,522 s on 32 vCPUs (AMD EPYC).", "rev-vdW-DF2 single point on a molecule in its crystal's shape, in VASP, 2 runs (70 atoms): 85 to 92 s each on 32 vCPUs (AMD EPYC).", "a search of a molecule's shapes, with the learned potential OrbMol-v2, 4 runs (35 to 70 atoms): 84 to 212 s each on 8 vCPUs (AMD EPYC, Intel Xeon).", "rev-vdW-DF2 relaxation of a molecule in VASP, 2 runs (70 atoms): 338 to 2,425 s each on 32 vCPUs (AMD EPYC, Intel Xeon).", "single points on a molecule, up to r²SCAN+rVV10, in VASP (70 atoms): 344 s on 32 vCPUs (Intel Xeon).", "single points on a molecule, up to PBE0, in VASP (70 atoms): 194 s on 32 vCPUs (AMD EPYC).", "r²SCAN single point on a molecule, to choose its spin, in VASP (35 atoms): 43 s on 16 vCPUs (Intel Xeon).", "rev-vdW-DF2 relaxation of a molecule in VASP, 3 runs (35 atoms): 369 to 848 s each on 16 vCPUs (AMD EPYC, Intel Xeon).", "single points on a molecule, up to r²SCAN+rVV10, in VASP (35 atoms): 188 s on 16 vCPUs (Intel Xeon).", "single points on a molecule, up to PBE0, in VASP (35 atoms): 307 s on 16 vCPUs (AMD EPYC)."]}